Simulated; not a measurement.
{"formula": "Na6Cl5F", "space_group": "C2/m", "property": "effective masses", "method": {"name": "r²SCAN without spin–orbit coupling or phonons, as the bare bands' conductivity masses, averaged over each edge's carriers at 300 K", "program": "The DFT code and BoltzTraP2 26.3.1", "known_error": "We have no test on bands as narrow as its holes', whose masses depend strongly on the functional, and whose real carriers often hop as small polarons, while in our tests the electrons' masses of 12 semiconductors were 8% off HSE06's."}, "notes": ["A carrier's mass is the harmonic mean over directions.", "The distance to the next band is the least at one k-point, among the states within 0.1 eV of the edge.", "The remaining notes are on the crystal's structure and ground state.", "The gap of a halide in r²SCAN is typically 25 to 35% too narrow, by our tests."], "structure": {"cell": {"a": 6.701, "b": 11.607, "c": 6.678, "beta": 109.54}, "sites": [["Na", "4i", 0.2735, 0, 0.7312], ["Na", "8j", 0.2337, 0.3458, 0.7375], ["Cl", "2a", 0, 0, 0], ["Cl", "4g", 0, 0.3322, 0], ["Cl", "4h", 0, 0.167, 0.5], ["F", "2d", 0, 0.5, 0.5]], "relaxed_in": "r²SCAN", "starting_structure": "a calculated one from the Alexandria database"}, "values": {"electron_mass_mₑ": 0.45, "electron_density_of_states_mass_mₑ": 0.44, "effective_density_of_conduction_states_at_300_K_per_cm3": 7.4e+18, "conduction_bottom_at": "Γ", "distance_to_the_next_conduction_band_eV": 2.21, "hole_mass_mₑ": 3.5, "hole_masses_by_direction_mₑ": {"at 2° from a": 2.2, "along b": 2.8, "at 2° from the normal to the ab plane": 20}, "hole_density_of_states_mass_mₑ": 5.3, "effective_density_of_valence_states_at_300_K_per_cm3": 3.1e+20, "valence_top_at": "Γ", "distance_to_the_next_valence_band_eV": 0.0}, "ground_state": {"method": "r²SCAN", "program": "dft", "energy_above_hull_meV_per_atom": 43, "magnetic_order": "none"}, "run_times": {"this_property": ["r²SCAN single point with band energies (12 atoms, 36 k-points, bands at 68 k-points): 18 s on 4 vCPUs (Intel Xeon).", "r²SCAN single point with band energies, 4 runs (12 atoms, 36 k-points): from 7 s (bands at 281 k-points) to 20 s (bands at 320 k-points) on 16 vCPUs (Intel Xeon), summing to 45 s.", "BoltzTraP2, band interpolation and Boltzmann transport (12 atoms, 6 bands, 575 irreducible k-points): 7 s on 4 vCPUs (AMD EPYC).", "Together these used 14 vCPU-minutes."]}}